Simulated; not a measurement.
{"formula": "La2Pd3ZnAl4", "space_group": "P-4m2", "property": "orbital make-up of the electronic states", "method": {"name": "r²SCAN, with Löwdin's projections of the states", "program": "our DFT code", "known_error": "In our tests on 61 crystals, our DFT code and VASP agreed within 0.05 eV on a centre and 1 point on a share nine times in ten, but another choice of orbitals often changes a share by 10 to 60% of itself, and typically moves a centre by 0.1 eV, or by 0.3 for an early metal's d and 0.7 for a metal's p."}, "notes": ["Our DFT code projects the states on free atoms' orbitals, made orthogonal by Löwdin's method, and our own script averages over energy, so counts and shares are approximate.", "A shell's centre is the mean energy of the middle 80% of its filled states, over all its element's atoms, and its marks are the means around their 10% and 90% points. Its count includes its share of the bonds, so a formally empty shell has one too.", "In our tests against measurement (in arXiv:1505.05245 and arXiv:2007.11150), r²SCAN put the d states of Zn and Cd 1.6 to 3.2 eV too high.", "Energies are from the Fermi level, and states are counted down to −12 eV, or −17 for La 5d, Zn 3d and Al 3p. A shell may have gaps between its marks, so its centre is a mean and needn't be a level. Weight in a distant band can pull a mark far out, and the centre too.", "Densities of states are of both spins, and are converged to about 5%, except beside narrow peaks and in dips. Those at the Fermi level are averaged over about 0.1 eV, so beside a steep edge they take in its tail.", "The rest of the states lies in shells that aren't named, such as most elements' outer s, or in no orbital, as between the atoms. Most metals' empty p shells aren't projected on, so their neighbours' counts and shares take in part of that weight.", "The d shell of La is wide enough to take in part of the neighbours' states, so its weight in the filled states and at the Fermi level can be too high.", "The f shell of La is empty in the free atom, so its count is mixed in from other states, and its weight in the filled states and at the Fermi level depends much on the projection."], "structure": {"cell": {"a": 4.395, "c": 10.272}, "sites": [["La", "2g", 0, 0.5, 0.246], ["Pd", "1a", 0, 0, 0], ["Pd", "2g", 0, 0.5, 0.6256], ["Zn", "1b", 0.5, 0.5, 0], ["Al", "1c", 0.5, 0.5, 0.5], ["Al", "1d", 0, 0, 0.5], ["Al", "2g", 0, 0.5, 0.8703]], "relaxed_in": "r²SCAN", "starting_structure": "a calculated one from the Alexandria database"}, "values": {"filled_shells": {"La 5d": {"electrons_per_atom": 2.2, "centre_eV": -2.16, "lower_mark_eV": -5.9, "upper_mark_eV": -0.2}, "La 4f": {"electrons_per_atom": 0.1, "centre_eV": -1.68, "lower_mark_eV": -4.5, "upper_mark_eV": -0.1}, "Pd 4d": {"electrons_per_atom": 9.3, "centre_eV": -3.57, "lower_mark_eV": -4.7, "upper_mark_eV": -2.4}, "Zn 3d": {"electrons_per_atom": 9.9, "centre_eV": -7.44, "lower_mark_eV": -7.6, "upper_mark_eV": -7.2}, "Al 3p": {"electrons_per_atom": 2.2, "centre_eV": -2.51, "lower_mark_eV": -6.0, "upper_mark_eV": -0.3}}, "states_at_the_fermi_level_per_eV_per_atom": 0.77, "mean_states_per_eV_per_atom_in_ranges_from_the_fermi_level": {"−1.5 to 0 eV": 0.55, "−0.3 to 0 eV": 0.76, "0 to 0.3 eV": 0.62, "0 to 1.5 eV": 0.44}, "shares_at_the_fermi_level_percent": {"Al 3p": 43, "La 5d": 33, "Pd 4d": 10, "La 4f": 3, "the rest": 11}, "states_at_the_fermi_level_per_eV_per_atom_of_its_element": {"La 5d": 1.26, "La 4f": 0.1, "Pd 4d": 0.25, "Zn 3d": 0.019, "Al 3p": 0.84}}, "ground_state": {"method": "r²SCAN", "program": "our DFT code", "energy_above_hull_meV_per_atom": 33, "magnetic_order": "none"}, "notes_on_the_results": {"notes": ["Within 1.5 eV of the Fermi level the density of states, per eV and atom and averaged over about 0.1 eV, is highest (0.79) at −0.05 eV. It stays above half of that from −1.48 to +0.93 eV. Within 1.5 eV of the Fermi level it is lowest (0.30) at +1.10 eV."]}, "run_times": {"this_property": ["Our DFT code, r²SCAN single point with density of states (10 atoms, 256 k-points, 1,575-point k-mesh for the density of states): 23 s on 16 vCPUs (AMD EPYC)."]}}